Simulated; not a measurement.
{"guest": "Rh", "face": "Mo(110)", "about": "Rh in place of Mo, from the face inwards. That bears on whether it gathers at the face of a growing film of Mo, or is buried in it. The face was cut from the crystal with a = 3.15 Å.", "method": "Plane-wave PAW DFT in VASP 6.6.1, with its usual datasets at 450 eV. rev-vdW-DF2 made the structures, from the proposals of the learned potential PET-MAD. RPBE, BEEF-vdW and r²SCAN+rVV10 are single points on those, with all lengths scaled to each one's own lattice. The face is an ideal one, in a small cell with no other defect, and energies are electronic unless they say otherwise. The slab is Mo48, 11.1 Å thick with its lowest 16 atoms held, in a cell of 0.56 nm² by 24.6 Å. Its k-mesh is 3×3 for structures and 5×5 for energies, which are extrapolated from a Gaussian smearing of 0.2 eV, and have a dipole correction. The slab's runs have no spin, and each state was tested for a magnet from one start in rev-vdW-DF2. Against rev-vdW-DF2's, lengths are +0.9% in RPBE, +0.6% in BEEF-vdW, +0.0% in r²SCAN+rVV10. The guest is counted from solid Rh, and the atom that it replaces from solid Mo.", "search": "One Mo atom was replaced in each of 3 of its planes. At each site, PET-MAD relaxed 32 starts up to 1.5 Å off the site, and DFT the lowest one or two that stayed within 2.4 Å of it and left the other atoms on theirs. Any structure in which whole planes of the film had slid was set aside, even if lower, since these values are for the unfaulted film. The guest may be lower between the atoms, on top of the face, or where a neighbour has filled the site, none of which is sought here, and nor is any barrier.", "known_errors": ["Our check against measurements, mostly quoted ones, had only lone atoms in pure metals, with no halogen and only two on a lattice site. It added the interstitials' zero-point energies. For the deepest H's energy against the enthalpy of solution in the bulk, in 14 cases (H), rev-vdW-DF2 was off by a mean 0.11 eV (24% of their mean size), and by 21% in the changes between them, which met our mark. The first figure is 42% in RPBE, 52% in BEEF-vdW and 23% in r²SCAN+rVV10. For the face's state against the deepest, beside the enthalpy of segregation, in 15 cases (C, S, Si and H), rev-vdW-DF2 was off by a mean 0.29 eV (23% of their mean size), and by 56% in the changes between them, which missed our mark. The first figure is 25% in RPBE, 25% in BEEF-vdW and 30% in r²SCAN+rVV10. Those on a lattice site were off by 0.70 eV (50%) and 0.75 eV (79%), against measurements that we had marked beforehand as weak.", "In random samples, the differences between a case's states and tops moved by a mean 0.01 eV (1% of their mean size) and at most 0.10 eV, in 174 cases, with two more k-points each way in rev-vdW-DF2. Lone atoms' formation energies then moved by a mean 0.01 eV (1% of their mean size) and at most 0.14 eV, in 171 cases. The Bader charges' grid wasn't tested.", "Our DFT code, a second code with its own datasets, differed on the energies between states and tops by a mean 0.02 eV (1% of their mean size) and at most 0.14 eV, in 122 cases, and in r²SCAN+rVV10 by a mean 0.02 eV (1% of their mean size) and at most 0.15 eV, in 122 cases. It didn't repeat the formation energies.", "On lattice sites, a larger slab moved those differences in rev-vdW-DF2 by a mean 0.11 eV (13% of their mean size) and at most 0.53 eV, in 18 cases, and the formation energies by a mean 0.09 eV (5% of their mean size) and at most 0.59 eV, in 20 cases.", "Between the atoms, a larger slab moved those differences in rev-vdW-DF2 by a mean 0.08 eV (4% of their mean size) and at most 0.37 eV, in 9 cases, and the formation energies by a mean 0.05 eV (4% of their mean size) and at most 0.20 eV, in 9 cases.", "With three times the starts, on the same potential, 1 of 119 states and 1 of 15 tops were new or over 0.05 eV lower."], "sites": [{"site_under_the_outermost_atoms_Å": 0.0, "the_guest_lies": "in the site", "formation_energy_eV": {"rev-vdW-DF2": -0.42, "RPBE": -0.46, "BEEF-vdW": -0.48, "r²SCAN+rVV10": -0.4, "range": "0.08 eV, 18% of their mean size", "signs": "agree"}, "energy_over_that_at_4.4_Å_eV": {"rev-vdW-DF2": -0.96, "RPBE": -0.99, "BEEF-vdW": -1.03, "r²SCAN+rVV10": -1.0, "range": "0.07 eV, 7% of their mean size", "signs": "agree"}, "in_rev-vdW-DF2": {"move_off_the_site_Å": 0.07, "height_over_the_clean_face's_outermost_atoms_Å": -0.07, "nearest_neighbours_Å": {"Mo": [2.64, 2.64, 2.79, 2.79, 2.79, 2.79, 3.0, 3.0, 3.14, 3.14]}, "bader_charge_e": -0.83, "largest_move_of_a_film_atom_Å": 0.07, "it_and_its_neighbours_Å": "Rh 0.00 0.00 -0.07; Mo -1.31 0.93 -2.16; Mo 1.32 -0.93 -2.16; Mo 0.01 2.79 0.01; Mo 2.62 0.94 0.01; Mo -2.62 -0.94 0.01; Mo -0.01 -2.79 0.01; Mo 1.27 1.80 -2.10; Mo -1.27 -1.80 -2.10; Mo -2.56 1.81 0.00; Mo 2.56 -1.81 0.00"}}, {"site_under_the_outermost_atoms_Å": 2.1, "the_guest_lies": "in the site", "formation_energy_eV": {"rev-vdW-DF2": 0.54, "RPBE": 0.55, "BEEF-vdW": 0.55, "r²SCAN+rVV10": 0.61, "range": "0.07 eV, 12% of their mean size", "signs": "agree"}, "energy_over_that_at_4.4_Å_eV": {"rev-vdW-DF2": -0.01, "RPBE": 0.02, "BEEF-vdW": 0.01, "r²SCAN+rVV10": 0.01, "range": "0.03 eV, of values near zero", "signs": "too near zero to tell"}, "in_rev-vdW-DF2": {"move_off_the_site_Å": 0.06, "height_over_the_clean_face's_outermost_atoms_Å": -2.18, "nearest_neighbours_Å": {"Mo": [2.73, 2.73, 2.75, 2.75, 2.75, 2.75, 2.79, 2.79, 3.01, 3.01, 3.08, 3.08, 3.08, 3.09]}, "bader_charge_e": -0.82, "largest_move_of_a_film_atom_Å": 0.11, "it_and_its_neighbours_Å": "Rh 0.00 0.00 -2.18; Mo 1.30 -0.92 -4.40; Mo -1.30 0.92 -4.40; Mo 2.59 0.92 -2.12; Mo 0.00 -2.75 -2.12; Mo 0.00 2.75 -2.12; Mo -2.59 -0.92 -2.12; Mo -1.34 0.95 0.07; Mo 1.34 -0.95 0.07; Mo -1.25 -1.76 -0.08; Mo 1.25 1.76 -0.08; Mo 2.52 -1.78 -2.13; Mo -2.52 1.78 -2.13; Mo 1.27 1.80 -4.35; Mo -1.27 -1.80 -4.35"}}, {"site_under_the_outermost_atoms_Å": 4.4, "the_guest_lies": "in the site", "formation_energy_eV": {"rev-vdW-DF2": 0.55, "RPBE": 0.53, "BEEF-vdW": 0.54, "r²SCAN+rVV10": 0.59, "range": "0.06 eV, 11% of their mean size", "signs": "agree"}, "in_rev-vdW-DF2": {"move_off_the_site_Å": 0.01, "height_over_the_clean_face's_outermost_atoms_Å": -4.38, "nearest_neighbours_Å": {"Mo": [2.76, 2.76, 2.76, 2.76, 2.76, 2.76, 2.78, 2.78, 3.1, 3.1, 3.1, 3.1, 3.11, 3.11]}, "bader_charge_e": -0.86, "largest_move_of_a_film_atom_Å": 0.06, "it_and_its_neighbours_Å": "Rh 0.00 0.00 -4.38; Mo 1.31 -0.92 -6.62; Mo -1.31 0.92 -6.62; Mo 0.00 2.76 -4.37; Mo -2.60 -0.93 -4.37; Mo 0.00 -2.76 -4.37; Mo 2.60 0.93 -4.37; Mo -1.30 0.92 -2.11; Mo 1.30 -0.92 -2.11; Mo -2.53 1.79 -4.38; Mo 2.53 -1.79 -4.38; Mo 1.27 1.79 -6.57; Mo -1.27 -1.79 -6.57; Mo 1.27 1.79 -2.18; Mo -1.27 -1.79 -2.18"}}], "run_times": ["rev-vdW-DF2 single points on a crystal at several volumes in VASP, 2 runs (1 atoms): 353 to 361 s each on 16 vCPUs (AMD EPYC).", "RPBE single points on a crystal at several volumes in VASP, 2 runs (1 atoms): 25 to 28 s each on 16 vCPUs (AMD EPYC, Intel Xeon).", "BEEF-vdW single points on a crystal at several volumes in VASP, 2 runs (1 atoms): 242 to 420 s each on 16 vCPUs (AMD EPYC, Intel Xeon).", "r²SCAN+rVV10 single points on a crystal at several volumes in VASP, 2 runs (1 atoms): 82 to 94 s each on 16 vCPUs (AMD EPYC).", "a search with the learned potential PET-MAD, 4 runs (48 atoms): 31 to 56 s each on 16 vCPUs (AMD EPYC, Intel Xeon).", "rev-vdW-DF2 relaxation of a slab in VASP, with the learned potential PET-MAD choosing the steps, 5 runs (48 atoms): 660 to 1,162 s each on 16 vCPUs (AMD EPYC, Intel Xeon).", "rev-vdW-DF2 single point on a slab in VASP, with Bader's charges by critic2, 4 runs (48 atoms): 686 to 1,193 s each on 16 vCPUs (AMD EPYC).", "RPBE, BEEF-vdW and r²SCAN+rVV10 single points on a slab in VASP, 4 runs (48 atoms): 2,498 to 4,160 s each on 16 vCPUs (AMD EPYC, Intel Xeon).", "rev-vdW-DF2 test for spin in VASP, 4 runs (48 atoms): 1,479 to 2,010 s each on 16 vCPUs (AMD EPYC, Intel Xeon)."]}